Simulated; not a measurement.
{"formula": "TbCo3B2", "space_group": "P6/mmm", "property": "magnetic ordering temperature, exchange couplings and magnons", "method": {"name": "r²SCAN linear response, with a classical Monte Carlo", "program": "Our DFT code and UppASD 6.0.2"}, "notes": ["The spins are turned slightly, with all the electrons free to relax, and the energy is mapped on E = −Σ J e·e over pairs of unit vectors, so a positive J favours parallel spins.", "The model leaves out anisotropy, which can hold a collinear order against a small gain.", "The Curie–Weiss temperature is much rougher than an ordering temperature, and can have the wrong sign where couplings compete.", "A coupling's neighbours are the number of such pairs that an atom of its first site has, on average.", "The remaining notes are on the crystal's structure and ground state.", "Tb is calculated as trivalent, with its 4f electrons held in the core, so their moment and levels are left out. Its PAW file is pslibrary's, regenerated with an added f projector that was set by agreement with VASP.", "r²SCAN puts the magnetic metals Cr, Fe and Co too low in energy beside many of their compounds, so one that has been made can seem unstable, most of all where that element is among its competing phases.", "r²SCAN can give a metal moments that are too large, or that the real one lacks, and can choose the wrong order."], "caution": "Some of these results are doubtful; see the notes after them.", "structure": {"cell": {"a": 5.037, "c": 2.938}, "sites": [["Tb", "1a", 0, 0, 0], ["Co", "3g", 0.5, 0, 0.5], ["B", "2c", "1/3", "2/3", 0]], "relaxed_in": "r²SCAN", "starting_structure": "a measured one from the Crystallography Open Database"}, "values": {"neel_temperature_without_4f_moments_K": null, "mean_field_temperature_without_4f_moments_K": null, "curie_weiss_temperature_without_4f_moments_K": 20, "model_keeps_the_order": false, "magnon_bandwidth_meV": null, "mean_spins_with_what_they_induce_μB": {"Co": 0.44}, "chief_couplings": [{"pair": "Co–Co", "distance_Å": 2.52, "neighbours": 4, "spins": "67% opposed", "J_meV": -6.6}, {"pair": "Co–Co", "distance_Å": 2.94, "neighbours": 2, "spins": "parallel", "J_meV": 23.6}, {"pair": "Co–Co", "distance_Å": 3.87, "neighbours": 8, "spins": "67% opposed", "J_meV": -1.6}, {"pair": "Co–Co", "distance_Å": 5.04, "neighbours": 4, "spins": "67% opposed", "J_meV": -2.3}, {"pair": "Co–Co", "distance_Å": 5.04, "neighbours": 2, "spins": "67% opposed", "J_meV": -0.1}, {"pair": "Co–Co", "distance_Å": 5.83, "neighbours": 8, "spins": "67% opposed", "J_meV": -0.6}, {"pair": "Co–Co", "distance_Å": 5.83, "neighbours": 4, "spins": "67% opposed", "J_meV": -0.2}, {"pair": "Co–Co", "distance_Å": 5.88, "neighbours": 2, "spins": "parallel", "J_meV": 7.0}]}, "measured": ["The measured magnetic order of its Tb atoms is ferromagnetic, with almost no ordered moment on Co, by neutron diffraction (Caspi et al., Journal of Applied Physics, 1998). The calculation holds the 4f electrons of Tb in the core, and so leaves out their moments.", "A real order can be non-collinear, or repeat over a longer distance than any of the few arrangements that are calculated."], "ground_state": {"method": "r²SCAN", "program": "our DFT code", "energy_above_hull_meV_per_atom": 27, "magnetic_order_without_4f_moments": "antiferromagnetic", "kind_of_order_is_decided_in_this_method": null}, "notes_on_the_results": {"notes": ["The state that began with all its spins parallel has moments of quite other sizes, and lies 17 meV per spin above this order in r²SCAN, which is far less than in the model. So its spins don't follow the model, and none of these values can be relied on.", "In this calculation it is a metal. The 4f spins of Tb are left out, since those electrons are held in the core. So these results are for the other spins alone. In the real crystal the 4f spins couple to those, which can change the order, its temperature and its magnons, most where the other spins' own couplings are weak.", "All of one atom's couplings add up to: Co +77.7 meV. In such a sum each counts as positive where it favours this order. The model fades them out between 12 and 24 Å, and each sum is of the faded ones, though the chief couplings are given whole. In the model, parallel spins lie 37 meV per spin above this order, with the structure held.", "Cooled in UppASD, the model ends in a spiral or canted state, 1.7 meV per spin below this order. That gain is 4.1% of the cooled state's energy. In that state the Co–Co pairs at 2.52 Å that are parallel in this order have a mean cosine of −0.50, and the Co–Co pairs at 2.52 Å that are opposed in this order have a mean cosine of −0.50.", "In a classical Monte Carlo (UppASD) the cooled state orders at 156 K, against 316 K in mean field. Since that state isn't the collinear order that was calculated, neither of its temperatures is given as a value. Couplings from small turns may not hold so far from the calculated order, so they suggest only that turning some spins would lower it. Moments this small change their size as they turn, which the model leaves out, so the temperatures may be wrong by a factor of two or more.", "The response is on a k-mesh of 850 points, with a smearing of 0.1 eV.", "A metal's distant couplings converge slowly. In our test on 142 metals of up to 16 atoms, by the force theorem, a k-mesh 1.5 times as fine, with the couplings faded out by 36 Å, changed the mean-field temperature by a median 1%. It changed those stiffnesses and magnon speeds that we would give as values by a median 3%, and one in ten by over 14%, and it reversed the order's stability against small turns in 9 of the metals.", "The remaining notes are on the crystal's structure and ground state.", "Whether the kind of order is decided isn't given, since it didn't pass our checks."]}, "run_times": {"this_property": ["Our DFT code, r²SCAN single point (12 atoms, 112 k-points, spin-polarised, light settings): 21 s on 4 vCPUs (AMD EPYC).", "Our DFT code, r²SCAN single point with exchange couplings (12 atoms, 850 k-points, spin-polarised): 25 min on 16 vCPUs (Intel Xeon).", "UppASD, classical Heisenberg Monte Carlo temperature scan with the model's ground state (6 spins and 7,980 couplings per cell, supercells of some thousands of spins): 14 min on 4 vCPUs (AMD EPYC).", "Together these used 7.6 vCPU-hours."]}}